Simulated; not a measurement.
{"formula": "Zr2Pd3Pt3", "space_group": "Pmmm", "property": "electric field gradients and quadrupole couplings", "method": {"name": "r²SCAN", "program": "our DFT code", "known_error": "These runs use's own PAW data, which differ from the ground state's."}, "notes": ["The gradients are for atoms at rest. Vzz is the tensor's principal value of largest size. A coupling is the size of eQVzz/h, for the isotope's tabulated quadrupole moment Q (Stone, IAEA, INDC(NDS)-0833, 2021). A site's number counts its element's sites in the structure's order.", "Spin–orbit coupling is left out, which can move the gradients at and beside Pt. In our tests it moved some heavy elements' by next to nothing, and Bi's in Bi₂Se₃ by over half."], "caution": "Some of these results are doubtful; see the notes after them.", "structure": {"cell": {"a": 4.011, "b": 4.034, "c": 7.969}, "sites": [["Zr", "2q", 0, 0, 0.2507], ["Pd", "1e", 0, 0.5, 0], ["Pd", "2t", 0.5, 0.5, 0.2492], ["Pt", "1b", 0.5, 0, 0], ["Pt", "1d", 0.5, 0, 0.5], ["Pt", "1g", 0, 0.5, 0.5]], "relaxed_in": "r²SCAN", "starting_structure": "a calculated one from the Alexandria database"}, "values": {"sites": {"Zr": {"Vzz_1e21_V_per_m2": -1.61, "asymmetry": 0.91, "isotope": "91Zr", "quadrupole_coupling_size_MHz": 6.86, "highest_NQR_line_MHz": 1.84}, "Pd1": {"Vzz_1e21_V_per_m2": -7.97, "asymmetry": 0.21, "isotope": "105Pd", "quadrupole_coupling_size_MHz": 127, "highest_NQR_line_MHz": 37.9}, "Pd2": {"Vzz_1e21_V_per_m2": -7.28, "asymmetry": 0.1, "isotope": "105Pd", "quadrupole_coupling_size_MHz": 116, "highest_NQR_line_MHz": 34.8}, "Pt1": {"Vzz_1e21_V_per_m2": -16.3, "asymmetry": 0.01, "Vzz_axis": "along b"}, "Pt2": {"Vzz_1e21_V_per_m2": -12.4, "asymmetry": 0.7, "Vzz_axis": "along b"}, "Pt3": {"Vzz_1e21_V_per_m2": -11.7, "asymmetry": 0.79, "Vzz_axis": "along a"}}}, "ground_state": {"method": "r²SCAN", "program": "our DFT code", "energy_above_hull_meV_per_atom": 3, "magnetic_order": "none"}, "notes_on_the_results": {"notes": ["By Löwdin's projections in our DFT code, Pt1's d orbitals hold 9.02 electrons, and dxy + dx²−y² − (dxz + dyz)/2 − dz² is −0.05, with z along the axis of Vzz; Pt2's d orbitals hold 8.98 electrons, and dxy + dx²−y² − (dxz + dyz)/2 − dz² is −0.04, with z along the axis of Vzz; Pt3's d orbitals hold 8.99 electrons, and dxy + dx²−y² − (dxz + dyz)/2 − dz² is −0.04, with z along the axis of Vzz. These counts move charge from anions to cations, so they compare only between sites with like neighbours, and to about 0.03 electron. A positive imbalance makes Vzz more positive, but uneven p orbitals, which aren't counted, often outweigh it.", "The gradient at Pd1, Pd2, Pt1, Pt2 and Pt3 is what is left of large parts that cancel. In our repeats of gradients over 0.3 × 10²¹ V/m² that passed our other checks, our DFT code's and VASP's sizes differed by over a quarter at 3 of 36 sites of Pd.", "At Zr, Pd1 and Pd2, a coarser mesh of k-points may change the gradient by up to a quarter, or by 0.04 × 10²¹ V/m² where it is small.", "We haven't compared a gradient at Pt1, Pt2 and Pt3 with measurement, so the known error doesn't cover it.", "Where the asymmetry is near 1, Vzz's sign and axis say little."]}, "run_times": {"this_property": ["Our DFT code, r²SCAN single point with electric field gradients (8 atoms, 3,072 k-points): 87 s on 4 vCPUs (Intel Xeon).", "Our DFT code, r²SCAN single point with electric field gradients on a coarser k-mesh as a check (8 atoms, 1,452 k-points): 81 s on 4 vCPUs (Intel Xeon).", "Our DFT code, r²SCAN single point (8 atoms, 648 k-points): 35 s on 4 vCPUs (AMD EPYC).", "Together these used 14 vCPU-minutes."]}}